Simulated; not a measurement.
{"film": "amorphous Ga–Zn oxide (Ga:Zn = 1:1)", "defect": "two H in an oxygen vacancy", "method": "Plane-wave PAW DFT in VASP 6.6.1, with the potentials In_d, Ga_d_GW, Zn, O and H, at 450 eV, in a periodic amorphous cell of about 72 metal atoms, made self-consistent at the one k-point (¼, ¼, ¼). Each run begins with a rough one in PBEsol, which in a charged cell gives a BRMIX warning, as it starts from neutral atoms. Every run is a single point at a structure that r²SCAN relaxed in our DFT code, in a cell that a learned potential had quenched. A defect's structure is a minimum from a search about one site. It needn't be the lowest there, nor its charge the stable one. The cell has one defect for about 100 O, and a uniform background cancels any charge. Its O are matched to the perfect film's by the least movement, which also names any vacant site, and a distance from the defect is from the nearest of that site and its H. r²SCAN and LAK are meta-GGAs, and HSE06 is a screened hybrid. A quadrupole coupling, as NMR sees it, is C_Q = eQV_zz/h, where V_zz is the largest principal value in size of the electric field gradient at the nucleus, with the atoms at rest and no spin. η is that tensor's asymmetry, from 0 to 1, and near 1 the sign of C_Q means little. Q is 2.85783 for ²H, −25.58 for ¹⁷O, 772 for ¹¹⁵In, 107 for ⁷¹Ga and 122 for ⁶⁷Zn, in mb (Pyykkö, Mol. Phys. 116, 1328, 2018), the last good to 8%. The cores are frozen, so their polarisation is left out. The atoms described are any H, any hydroxyl's O, the nearest metal to any H on metal and, where electrons are trapped, the nearby metal or pair of metals whose spheres gain most s electrons in r²SCAN. Beside an H, those must also match the metals that hold the electrons in our DFT code. If that leaves no O or no metal, the most changed one is added, which is that within 4 Å whose 1s level the defect moves most, up or down. In, Ga and Zn count as bonded to O within 2.65, 2.35 and 2.5 Å, and to H within 2.45, 2.2 and 2.25, and H to O within 1.3.", "film's_making": "The film is modelled by 8 cubic, periodic and stoichiometric cells of 162 atoms, with no surface and no hydrogen of their own. A learned potential cooled each from a melt, at 10 K/ps from 1,900 to 700 K, at no pressure. r²SCAN relaxed the cells to zero pressure, though a cube keeps a shear stress of about 1 GPa, and aged them: it put a vacancy (neutral, and +2) or a proton at each O, or a hydride beside each metal atom, relaxed, undid that and relaxed again, and kept any form that was over 0.04 eV lower with no O–O or metal–metal bond. A wider search can still find lower ones. A sputtered or ALD film isn't made so, and its structure may differ.", "known_errors": "Against PySCF's r²SCAN with all electrons in 11 small molecules, the gradients at In, Ga and Zn were on average 10 to 12% too small with the usual potentials, and 2 to 4% with semicore ones, which free the next s and p shells. With either they were about 4% too small at O, and 3% too large at H. In four cells of amorphous InGaZnO₄, semicore potentials raised In's by 10%, Ga's by 9% and Zn's by 4%. No value here is corrected for that. In five defects' cells with the usual potentials, a cutoff of 600 eV or four k-points moved an element's in r²SCAN by under 1% on average. No larger cell was tried, and no second code has repeated a film.", "lab_check": "Against seven measured couplings of Zn, Ga and O in crystalline oxides and hydroxides, r²SCAN's median miss was 20%, which misses our bar of 15%, LAK's 20% and HSE06's 18%. r²SCAN's were 20 to 26% too small at three Ga, 43% at the one Zn, and up to 17% too large at three O. With semicore potentials, which we tried afterwards, its median miss was 18%. We found none at In or H, or in a film.", "series": "Quadrupole couplings: pairs of H in oxygen vacancies in amorphous Ga–Zn oxide (Ga:Zn = 1:1)", "cell": {"name": "cell 8, site 152", "atoms_with_no_defect": "Ga36 Zn36 O90", "side_Å": 12.65, "film's_density_g/cm³": 5.17}, "charge": "+2", "hydrogen_is": "one H on metal and a hydroxyl", "metals_about_the_vacant_site_in_the_perfect_film": "Ga2Zn", "atoms_within_4_Å_of_the_defect_or_described_below,_by_their_numbers_in_this_cell,_xyz_in_Å": "the vacant site: 0.16 0.16 -1.08; H 161: 0.00 0.00 0.00; H 162: 2.09 -0.65 -1.74; O 125: 1.63 -1.13 -2.46; Ga 28: -1.16 0.82 -0.72; Zn 66: 1.27 0.71 1.01; O 103: -0.73 1.23 -2.50; O 148: 2.64 0.84 -0.33; Ga 19: 0.65 0.19 -3.50; Zn 55: 2.95 -2.42 -3.39; O 82: 2.00 1.52 -3.39; O 80: 1.76 -2.50 0.28; O 115: -1.47 2.35 0.23; O 77: 1.19 -0.54 2.51; Zn 52: 2.44 2.22 -1.67; O 119: -2.74 -0.01 -1.00; Ga 17: 0.92 -3.30 -1.15; O 84: 2.60 -3.78 -1.87; O 99: 1.01 2.61 1.60; Zn 63: -2.23 0.06 -3.30; Ga 15: 4.37 0.63 0.25; O 94: -0.72 -0.89 -4.11; O 124: -0.64 -2.95 -1.98; O 126: 0.80 3.43 -1.40; Ga 35: 1.23 -2.37 2.03; O 154: 3.41 -1.08 -4.82; Zn 43: 3.54 -3.25 -0.01; Ga 12: 0.02 3.44 0.32; O 141: 5.38 0.37 -1.35; Ga 13: 3.03 0.81 -4.77; O 108: 5.01 -2.29 -3.00; O 139: -2.07 0.37 2.97; Zn 68: -0.31 3.15 -3.15; Zn 59: -0.66 -0.90 3.53; O 123: -0.50 -2.66 2.62; O 121: 1.15 0.13 -5.46; Ga 1: 5.98 -1.47 -1.57; O 129: 5.28 -2.42 -0.13", "nuclei": [{"nucleus": "²H of atom 161", "is": "an H on metal", "neighbours_(and_how_many_O_each_metal_has)": "Ga at 1.60 Å (3 O), Zn at 1.77 Å (3 O); nearest O at 2.78 and 2.79 Å", "C_Q_MHz": {"r²SCAN": 0.077, "LAK": 0.08, "HSE06": 0.079}, "η": {"r²SCAN": 0.3, "LAK": 0.29, "HSE06": 0.3}}, {"nucleus": "²H of atom 162", "is": "a hydroxyl's H", "neighbours_(and_how_many_O_each_metal_has)": "nearest O at 0.976 and 2.13 Å; its O has Ga at 1.95 Å (5 O), Zn at 2.07 Å (5 O)", "C_Q_MHz": {"r²SCAN": 0.266, "LAK": 0.266, "HSE06": 0.267}, "η": {"r²SCAN": 0.07, "LAK": 0.07, "HSE06": 0.07}}, {"nucleus": "¹⁷O of atom 125", "is": "a hydroxyl's O", "neighbours_(and_how_many_O_each_metal_has)": "Ga at 1.95 Å (5 O), Zn at 2.07 Å (5 O); H at 0.976 Å", "from_the_defect_Å": 0.98, "in_the_perfect_film": "Ga at 1.81 Å (4 O), Zn at 1.89 Å (5 O), Ga at 1.94 Å (5 O)", "moved_from_there_Å": 0.66, "in_the_perfect_film_in_r²SCAN": {"C_Q_MHz": 4.29, "η": 0.46}, "C_Q_MHz": {"r²SCAN": 6.07, "LAK": -6.23, "HSE06": 6.15}, "η": {"r²SCAN": 0.98, "LAK": 0.93, "HSE06": 0.96}}, {"nucleus": "⁷¹Ga of atom 28", "is": "the nearest metal to an H on metal", "neighbours": "O at 1.81, 1.83 and 1.88 Å; H at 1.60 Å; nearest metal Zn at 2.89 Å", "from_the_defect_Å": 1.53, "in_the_perfect_film": "O at 1.80, 1.83, 1.84 and 1.84 Å; nearest metal Zn at 2.91 Å", "moved_from_there_Å": 0.39, "in_the_perfect_film_in_r²SCAN": {"C_Q_MHz": -7.7, "η": 0.84}, "C_Q_MHz": {"r²SCAN": -10.2, "LAK": -10.2, "HSE06": -10.8}, "η": {"r²SCAN": 0.81, "LAK": 0.81, "HSE06": 0.77}}], "other_atoms_within_4_Å": {"columns": "the atom (and its neighbours), its distance from the defect in Å, C_Q in MHz in the perfect film in r²SCAN, the same here in r²SCAN, LAK and HSE06, and η here in r²SCAN", "rows": ["Zn 66 (3 O and 1 H, was 4 O) 1.77 23.0 20.9 20.9 21.0 0.86", "O 103 (Ga2Zn2, was GaZn2) 1.99 4.10 -1.77 -1.61 -1.93 0.75", "O 148 (GaZn2) 2.13 5.04 4.12 3.76 4.29 0.32", "Ga 19 (5 O, was 4 O) 2.43 9.2 -27.2 -27.5 -28.2 0.11", "Zn 55 (5 O) 2.57 -18.2 18.1 18.5 18.1 0.85", "O 82 (Ga2Zn) 2.73 5.12 4.35 4.09 4.54 0.23", "O 80 (Ga2Zn, was Ga2Zn2) 2.76 -1.96 4.63 4.33 4.78 0.42", "O 115 (Ga3) 2.78 5.15 6.05 5.68 6.24 0.28", "O 77 (GaZn3) 2.83 -1.46 -2.16 -2.00 -2.27 0.91", "Zn 52 (4 O) 2.90 21.5 21.1 21.3 21.4 0.37", "O 119 (Ga2Zn2, was Ga2Zn) 2.91 3.77 -2.88 -2.58 -3.12 0.84", "Ga 17 (4 O, was 5 O) 2.96 -21.3 -28.4 -28.5 -29.8 0.48", "O 84 (Ga2Zn2) 3.16 4.87 -2.84 -2.65 -3.02 0.28", "O 99 (Ga2Zn, was Ga2) 3.22 -6.27 5.82 5.41 6.03 0.44", "Zn 63 (5 O, was 4 O) 3.26 24.9 -10.7 -10.9 -11.0 0.56", "Ga 15 (4 O) 3.28 17.8 18.3 18.4 19.1 0.26", "O 94 (Ga2Zn2) 3.32 4.67 2.89 2.70 3.05 0.54", "O 124 (Ga2Zn) 3.33 -3.48 -4.33 -4.00 -4.50 0.81", "O 126 (GaZn3) 3.34 -2.87 -2.89 -2.84 -2.96 0.65", "Ga 35 (4 O) 3.36 21.0 15.4 15.3 15.9 0.51", "O 154 (Ga2Zn2) 3.38 1.93 -1.93 -1.89 1.98 0.98", "Zn 43 (4 O) 3.44 19.0 25.4 25.8 26.1 0.90", "Ga 12 (4 O) 3.46 -17.3 -13.1 -13.1 -13.7 0.17", "O 141 (Ga3) 3.46 6.25 6.06 5.72 6.26 0.66", "Ga 13 (5 O) 3.49 9.5 7.9 8.1 8.2 0.75", "O 108 (Ga2Zn2) 3.57 3.16 2.41 2.27 2.53 0.59", "O 139 (Ga2Zn) 3.64 5.38 4.89 4.65 4.99 0.79", "Zn 68 (4 O) 3.66 22.1 30.7 31.5 31.1 0.48", "Zn 59 (4 O) 3.70 19.2 19.6 19.8 20.0 0.93", "O 123 (Ga2Zn) 3.77 4.76 4.83 4.44 5.06 0.58", "O 121 (Ga3Zn, was Ga2Zn2) 3.92 3.72 2.71 2.64 2.76 0.42", "Ga 1 (5 O) 3.97 20.7 21.9 22.2 22.6 0.62", "O 129 (Ga2Zn2) 3.98 -2.08 2.05 2.00 -2.16 0.98"]}, "run_times": ["r²SCAN ground state, with core levels and field gradients, in VASP, 2 runs (162 to 163 atoms): 551 to 660 s each on 16 vCPUs (AMD EPYC, Intel Xeon).", "LAK ground state, with core levels and field gradients, in VASP (163 atoms): 791 s on 16 vCPUs (AMD EPYC).", "HSE06 ground state, with core levels and field gradients, in VASP (163 atoms): 3,034 s on 16 vCPUs (AMD EPYC)."]}